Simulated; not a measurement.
{"material": "amorphous Al₅₈Zr₄₂ oxynitride with 47% N", "nominal_atomic_percent": {"Al": 24.32, "N": 27.29, "O": 30.77, "Zr": 17.61}, "how_its_cells_were_made": "The learned potential PET-MAD-S 1.6 cooled 6 melts of about 99 atoms (starting temperature 3600 to 4100 K) at 79 to 91 K/ps, with its pressure corrected to DFT's, to 45% of their starting temperature, and then to 300 K in a few ps. VASP, in r²SCAN+rVV10 without spin, then relaxed each glass's atoms and volume at 0 K. Springs kept the hot anions from pairing. So fast a quench leaves more disorder than a real glass has, and the composition may really crystallise or unmix.", "cell": "Number 1 of 6. One cell's values scatter about the glass's.", "atoms_in_the_cell": {"Al": 25, "N": 27, "O": 31, "Zr": 17}, "structure": {"method": "A learned potential's quench, last relaxed in r²SCAN+rVV10 by our DFT code.", "cubic_cell_side_angstrom": 10.612, "positions_angstrom": {"Al": [[8.06, 0.1, 4.21], [8.79, 10.22, 10.14], [8.83, 7.63, 1.33], [9.58, 5.43, 3.72], [8.0, 6.05, 9.53], [3.81, 7.53, 5.91], [10.2, 10.18, 2.31], [1.82, 9.28, 0.37], [7.48, 4.34, 1.56], [1.91, 5.36, 6.12], [3.69, 0.59, 9.79], [0.76, 1.54, 0.4], [8.68, 9.2, 6.99], [1.02, 3.5, 2.73], [3.64, 0.29, 6.51], [9.64, 6.36, 6.43], [8.47, 1.39, 6.68], [2.91, 6.15, 0.52], [5.4, 9.73, 3.69], [2.32, 0.71, 2.78], [5.28, 4.92, 9.4], [9.04, 2.45, 3.68], [5.93, 9.57, 6.88], [3.87, 9.03, 1.61], [3.95, 3.4, 6.8]], "N": [[8.34, 5.64, 5.4], [9.03, 0.83, 2.86], [4.57, 0.46, 8.1], [9.44, 9.38, 8.66], [1.8, 0.09, 6.7], [6.68, 5.5, 8.41], [6.54, 5.73, 2.94], [2.5, 8.15, 4.78], [7.74, 1.97, 5.05], [2.01, 1.5, 9.58], [2.07, 3.71, 6.87], [5.06, 10.34, 5.4], [2.46, 4.31, 0.38], [7.8, 2.7, 8.0], [3.81, 5.74, 2.23], [1.19, 0.07, 1.43], [5.82, 4.57, 0.56], [1.52, 9.08, 9.12], [5.45, 3.86, 5.8], [2.39, 7.81, 1.44], [3.67, 9.5, 10.49], [4.34, 3.55, 8.6], [7.09, 0.21, 10.18], [4.86, 1.68, 0.25], [0.57, 5.32, 2.6], [9.91, 1.08, 10.01], [1.67, 6.37, 9.61]], "O": [[8.64, 4.03, 2.95], [7.22, 9.14, 3.99], [7.22, 8.31, 6.53], [9.17, 9.33, 1.06], [2.81, 6.59, 7.07], [10.18, 8.06, 6.55], [7.24, 0.16, 7.36], [10.25, 1.71, 7.02], [5.34, 8.43, 2.36], [1.38, 0.55, 4.23], [7.44, 7.17, 0.27], [0.09, 8.87, 3.42], [2.9, 5.32, 4.66], [4.38, 6.51, 10.05], [2.51, 2.49, 2.61], [7.71, 2.69, 0.83], [3.62, 1.94, 5.75], [4.5, 8.45, 7.31], [8.69, 4.85, 0.15], [0.34, 5.75, 5.44], [0.12, 2.95, 4.22], [0.19, 2.99, 1.24], [9.14, 10.36, 5.69], [5.23, 6.86, 5.05], [9.31, 6.14, 8.2], [5.19, 3.11, 3.1], [8.84, 6.93, 2.95], [3.79, 10.35, 2.8], [10.04, 7.03, 0.18], [0.12, 3.82, 9.35], [6.27, 0.61, 3.21]], "Zr": [[4.14, 3.41, 1.25], [4.84, 5.03, 3.98], [5.66, 6.56, 1.36], [6.13, 1.47, 8.82], [0.33, 5.11, 0.38], [2.06, 6.76, 3.25], [5.64, 1.92, 4.75], [7.21, 7.17, 4.47], [2.22, 3.53, 9.03], [0.57, 0.21, 8.41], [0.9, 9.3, 5.16], [6.6, 1.11, 1.24], [3.25, 7.86, 8.88], [0.06, 7.61, 8.93], [7.17, 4.4, 6.82], [8.97, 2.86, 9.75], [1.24, 2.0, 5.79]]}}, "density": {"method": "The volume that VASP's r²SCAN+rVV10 gave after the learned potential's quench.", "known_error": "It was 4% from the measured density (root mean square) in 45 oxide glasses and dense films.", "g_per_cm3": 4.31}, "thermal_conductivity": {"method": "Calculated by the harmonic theory of Allen and Feldman, in r²SCAN+rVV10 without spin, by our plane-wave PAW DFT code. That relaxed the cell's atoms again at its volume, to 0.003 eV/Å, and found its force constants by perturbation theory, at 500 eV and Γ. They were interpolated to 4×4×4 wavevectors, with the long-ranged forces of the Born charges. A mode's diffusivity sums its couplings to the others by the heat flux, and we gave that sum's delta function a Gaussian's standard deviation of 1.4 meV, which is four spacings of the lower half of the modes. The modes have Bose–Einstein statistics, and the structure is frozen at every temperature. Anharmonicity, the long free paths of sound waves, any electrons' heat and a film's interfaces are left out.", "known_error": "It usually reads low, and it failed its check on films. For about 55 bulk oxide glasses at room temperature, it gave a median 0.8 of the measured value, and 0.65 to 1.1 for eight in ten. About a quarter of those were measured as diffusivities, which we multiplied by our own heat capacities. For 19 oxide and nitride films the median was 0.8 too, but that range was 0.5 to 1.6, and it predicted the changes between one laboratory's films no better than assuming none. In–Zn and In–Ga–Zn oxides read 0.45 to 0.75, and no oxide of Hf or Zr could be checked. Other temperatures are nearly unchecked, and the cold values can be much lower still, as Si₃N₄'s was at 100 K.", "at_300_k_w_per_m_k": 1.05, "along_x_y_and_z_at_300_k_w_per_m_k": [1.05, 1.01, 1.09], "by_temperature_w_per_m_k": {"100 K": 0.448, "150 K": 0.666, "200 K": 0.833, "250 K": 0.957, "300 K": 1.05, "400 K": 1.16, "500 K": 1.23, "600 K": 1.27}}, "dielectric_response": {"method": "Perturbation theory in r²SCAN+rVV10 by our DFT code, on a shifted 2×2×2 mesh, with the ions' part from the harmonic modes at Γ. One soft mode can dominate that part in a cell.", "known_error": "These weren't themselves checked against measurements. In 356 oxide cells both constants were a median 2% above those of a method in VASP, whose static constant erred by about 25% against measured oxides. That one was 1.6 to 1.8 times too high for five of nine films with much La or Zr, and only 0.4 to 0.6 of the four highest measured constants, those of Nb₂O₅, SrTa₂O₆, LaLuO₃ and a bismuth borate.", "electronic_dielectric_constant": 4.82, "static_dielectric_constant": 18.3, "mean_born_charges_e": {"Al": 2.84, "N": -2.84, "O": -2.36, "Zr": 4.65}}, "run_times": ["r²SCAN+rVV10 relaxation, perturbation theory with a field and Allen–Feldman sums in our DFT code (100 atoms): 508 s on 16 vCPUs (AMD EPYC)."]}